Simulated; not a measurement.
{"formula": "ZnGa5Al6", "space_group": "C2/m", "property": "relaxed structure and formation energy", "method": {"name": "r²SCAN", "program": "dft", "known_error": "On alloys and other crystals with few anions or none in our tests, it missed measured formation enthalpies by 0.05 eV per atom and volumes by 1.5% on average. Its competing phases and elements may have used any of our builds. Put on one zero, their energies agreed within 0.13 meV per atom in nine of ten, but about one magnetic run in fifty ended in another state."}, "notes": ["A learned potential took the relaxation's first steps, and DFT finished it. No distortion of lower symmetry was looked for, except any that an order of spins or orbitals brings, so the crystal may be unstable against one.", "The hull is built from a list of measured and predicted phases of these elements, in the same method. Most of those were relaxed by a learned potential and then loosely by DFT, which in a few left the potential's cell as it was.", "The states at the Fermi level are averaged over about 0.1 eV.", "A label such as Ga1 counts that element's sites, in the structure's order.", "The formation energy is relative to hcp Zn, α-Ga and fcc Al.", "Our list of phases has no other structure of this formula, so none was compared."], "values": {"formation_energy_eV_per_atom": 0.082, "energy_above_hull_meV_per_atom": 82, "cohesive_energy_eV_per_atom": 3.02, "band_gap_eV": 0.0, "states_at_fermi_level_per_eV_per_atom": 0.36, "unenhanced_sommerfeld_coefficient_mJ_per_K2_per_mol_of_atoms": 0.84, "density_g_per_cm3": 4.89, "volume_Å3_per_atom": 16.31, "magnetic_order": "none", "dimensions_of_bonding": 3, "is_polar": false, "nearest_neighbours_Å": {"Ga–Al": 2.81, "Ga–Ga": 2.82, "Zn–Al": 2.82}, "neighbours": {"Zn": "6 Al at 2.82 Å and 6 Ga (4 at 2.84 and 2 at 2.85 Å) [cuboctahedron]", "Ga1": "6 Al (4 at 2.83 and 2 at 2.85 Å) and 6 Ga (4 at 2.87 and 2 at 2.91 Å) [cuboctahedron]", "Ga2": "6 Al (2 at 2.81, 2 at 2.84 and 2 at 2.85 Å), 1 Zn at 2.85 Å and 5 Ga (2 at 2.85, 2 at 2.87 and 1 at 2.94 Å) [cuboctahedron]", "Ga3": "4 Ga (1 at 2.82, 2 at 2.85 and 1 at 2.91 Å), 6 Al (4 at 2.82 and 2 at 2.86 Å) and 2 Zn at 2.84 Å [cuboctahedron]", "Al1": "1 Zn at 2.82 Å, 5 Ga (2 at 2.82, 2 at 2.84 and 1 at 2.85 Å) and 6 Al (2 at 2.83, 2 at 2.86 and 2 at 2.89 Å) [cuboctahedron]", "Al2": "5 Ga at 2.81 to 2.86 Å, 1 Zn at 2.82 Å and 6 Al at 2.83 to 2.89 Å [cuboctahedron]"}, "lowest_mixture_of_other_formulas": [{"formula": "Al", "share_of_atoms": 0.5}, {"formula": "Ga", "share_of_atoms": 0.417}, {"formula": "Zn", "share_of_atoms": 0.083}], "energy_above_that_mixture_meV_per_atom": 82}, "structure": {"cell": {"a": 9.367, "b": 8.636, "c": 4.92, "beta": 100.51}, "sites": [["Zn", "2a", 0, 0, 0], ["Ga", "2d", 0, 0.5, 0.5], ["Ga", "4g", 0, 0.3296, 0], ["Ga", "4h", 0, 0.1632, 0.5], ["Al", "4i", 0.2501, 0, 0.7549], ["Al", "8j", 0.2485, 0.1653, 0.2513]], "relaxed_in": "r²SCAN", "before_relaxation": {"source": "a calculated one from the Alexandria database", "space_group": "C2/m", "cell": {"a": 9.729, "b": 8.528, "c": 5.008, "beta": 97.51}, "sites": [["Zn", "2a", 0, 0, 0], ["Ga", "2d", 0, 0.5, 0.5], ["Ga", "4g", 0, 0.3305, 0], ["Ga", "4h", 0, 0.1643, 0.5], ["Al", "4i", 0.2472, 0, 0.7522], ["Al", "8j", 0.2473, 0.1658, 0.2487]]}}, "notes_on_the_results": {"notes": ["No moments survive from a start with parallel spins."]}, "run_times": {"relaxation_and_ground_state": ["The learned potential PET-MAD, first guess at the structure, which DFT may not use (12 atoms): 9 s on 4 vCPUs (Intel Xeon).", "r²SCAN single point, 2 runs (12 atoms): 12 s (48 k-points, spin-polarised) and 15 s (180 k-points, light settings) on 4 vCPUs.", "r²SCAN single point, 2 runs (12 atoms): 8 s (180 k-points, spin-polarised, light settings) and 10 s (500 k-points) on 16 vCPUs (AMD EPYC).", "r²SCAN relaxation, 2 runs (12 atoms): 15 s (196 k-points, 10 steps) and 19 s (500 k-points, 6 steps) on 16 vCPUs (AMD EPYC).", "r²SCAN single point with band energies (12 atoms, 252 k-points, bands at 320 k-points): 13 s on 16 vCPUs (AMD EPYC).", "Together these used 20 vCPU-minutes."]}}